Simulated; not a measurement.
{"formula": "La4SnSbO", "space_group": "Cmcm", "property": "Bader charges", "method": {"name": "r²SCAN+rVV10, with Bader's analysis of the density", "program": "our DFT code", "known_error": "In our tests on over 100 crystals, our DFT code's and VASP's mean charges of an element differed by 0.01 e in the median, and by about 0.3 e at most, in perchlorates, where our DFT code's match a calculation with all the electrons."}, "notes": ["Sites are numbered by element in the order of the structure's list, and are given only where an element's atoms differ by 0.05 e or more.", "A Bader charge is not an oxidation state: in a salt it's usually smaller, and in an alloy it also counts how the atoms share the space.", "Our own script averages the atoms' charges, and gives any maximum of the density on a bond between two like atoms of a non-metal or metalloid to those atoms.", "Electrons between the atoms, as in an electride, count as an atom's unless the density has a maximum there.", "The values leave out spin–orbit coupling.", "The remaining notes are on the crystal's structure and ground state.", "r²SCAN+rVV10 can give a metal moments that are too large, or that the real one lacks, and can choose the wrong order."], "values": {"mean_charges_e": {"La": 1.31, "Sn": -1.98, "Sb": -1.85, "O": -1.43}, "charges_of_unlike_sites_e": {"La1": 1.26, "La2": 1.55, "La3": 1.22}, "mean_basin_volumes_Å3": {"La": 25.6, "Sn": 44.4, "Sb": 44.5, "O": 12.8}}, "structure": {"cell": {"a": 6.715, "b": 18.248, "c": 6.665}, "sites": [["La", "4c", 0, 0.0666, 0.25], ["La", "4c", 0, 0.423, 0.25], ["La", "8d", 0.25, 0.25, 0], ["Sn", "4c", 0, 0.8864, 0.25], ["Sb", "4c", 0, 0.6125, 0.25], ["O", "4c", 0, 0.2928, 0.25]], "relaxed_in": "r²SCAN+rVV10", "starting_structure": "a calculated one from the Alexandria database"}, "ground_state": {"method": "r²SCAN+rVV10", "program": "our DFT code", "energy_above_hull_meV_per_atom": 41, "magnetic_order": "ferromagnetic"}, "run_times": {"this_property": ["Our DFT code, r²SCAN+rVV10 single point with Bader charges (14 atoms, 240 k-points, spin-polarised): 1.8 min on 16 vCPUs (AMD EPYC)."]}}